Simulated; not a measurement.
{"formula": "Pd3Pt2Cu6", "space_group": "R-3m", "property": "orbital make-up of the electronic states", "method": {"name": "r²SCAN, with Löwdin's projections of the states", "program": "our DFT code", "known_error": "In our tests on 61 crystals, our DFT code and VASP agreed within 0.05 eV on a centre and 1 point on a share nine times in ten, but another choice of orbitals often changes a share by 10 to 60% of itself, and typically moves a centre by 0.1 eV, or by 0.3 for an early metal's d and 0.7 for a metal's p."}, "notes": ["Our DFT code projects the states on free atoms' orbitals, made orthogonal by Löwdin's method, and our own script averages over energy, so counts and shares are approximate.", "A shell's centre is the mean energy of the middle 80% of its filled states, over all its element's atoms, and its marks are the means around their 10% and 90% points. Its count includes its share of the bonds, so a formally empty shell has one too.", "Energies are from the Fermi level, and states are counted down to −12 eV. A shell may have gaps between its marks, so its centre is a mean and needn't be a level. Weight in a distant band can pull a mark far out, and the centre too.", "Densities of states are of both spins, and are converged to about 5%, except beside narrow peaks and in dips. Those at the Fermi level are averaged over about 0.1 eV, so beside a steep edge they take in its tail.", "The rest of the states lies in shells that aren't named, such as most elements' outer s, or in no orbital, as between the atoms. Most metals' empty p shells aren't projected on, so their neighbours' counts and shares take in part of that weight.", "These states are calculated without spin–orbit coupling, which would split Pt 5d."], "values": {"filled_shells": {"Pd 4d": {"electrons_per_atom": 9.4, "centre_eV": -2.83, "lower_mark_eV": -4.9, "upper_mark_eV": -0.7}, "Pt 5d": {"electrons_per_atom": 9.1, "centre_eV": -3.59, "lower_mark_eV": -6.1, "upper_mark_eV": -0.9}, "Cu 3d": {"electrons_per_atom": 9.8, "centre_eV": -2.4, "lower_mark_eV": -4.0, "upper_mark_eV": -1.1}}, "states_at_the_fermi_level_per_eV_per_atom": 0.41, "mean_states_per_eV_per_atom_in_ranges_from_the_fermi_level": {"−1.5 to 0 eV": 1.42, "−0.3 to 0 eV": 0.44, "0 to 0.3 eV": 0.36, "0 to 1.5 eV": 0.32}, "shares_at_the_fermi_level_percent": {"Pd 4d": 41, "Pt 5d": 21, "Cu 3d": 14, "the rest": 24}, "states_at_the_fermi_level_per_eV_per_atom_of_its_element": {"Pd 4d": 0.63, "Pt 5d": 0.47, "Cu 3d": 0.11}}, "structure": {"cell": {"a": 2.7, "c": 69.597}, "sites": [["Pd", "3a", 0, 0, 0], ["Pd", "6c", 0, 0, 0.2726], ["Pt", "6c", 0, 0, 0.4552], ["Cu", "6c", 0, 0, 0.091], ["Cu", "6c", 0, 0, 0.1806], ["Cu", "6c", 0, 0, 0.3637]], "relaxed_in": "r²SCAN", "starting_structure": "a calculated one from the Alexandria database"}, "ground_state": {"method": "r²SCAN", "program": "our DFT code", "energy_above_hull_meV_per_atom": 37, "magnetic_order": "none"}, "notes_on_the_results": {"notes": ["Within 1.5 eV of the Fermi level the density of states, per eV and atom and averaged over about 0.1 eV, is highest (2.37) at the lower end of that range. Within 1.5 eV of the Fermi level it is lowest (0.29) at the upper end of that range."]}, "run_times": {"this_property": ["Our DFT code, r²SCAN single point with density of states (11 atoms, 15×15×15 k-mesh, 28×28×28 k-mesh for the density of states): 2.2 min on 16 vCPUs (AMD EPYC)."]}}